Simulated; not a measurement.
{"formula": "ZnAl10O16", "space_group": "R3m", "property": "band gap", "method": {"name": "HSE06, without phonons or spin–orbit coupling, but for the values that name the coupling", "program": "dft"}, "notes": ["Whether the gap is direct is left open, since the calculated cell is nearly 2 copies of a smaller one, whose bands it folds together."], "values": {"band_gap_eV": 6.41, "gap_type": null, "least_direct_gap_eV": null, "band_gap_with_spin_orbit_eV": 6.41}, "structure": {"cell": {"a": 5.656, "c": 27.115}, "sites": [["Zn", "3a", 0, 0, 0.0002], ["Al", "3a", 0, 0, 0.1185], ["Al", "3a", 0, 0, 0.3117], ["Al", "3a", 0, 0, 0.5001], ["Al", "3a", 0, 0, 0.6213], ["Al", "9b", 0.1615, 0.8385, 0.8895], ["Al", "9b", 0.1686, 0.8314, 0.3968], ["O", "3a", 0, 0, 0.1874], ["O", "3a", 0, 0, 0.4344], ["O", "3a", 0, 0, 0.6878], ["O", "3a", 0, 0, 0.9273], ["O", "9b", 0.1542, 0.8458, 0.2676], ["O", "9b", 0.165, 0.835, 0.7629], ["O", "9b", 0.166, 0.834, 0.5237], ["O", "9b", 0.1875, 0.8125, 0.0217]], "relaxed_in": "r²SCAN", "starting_structure": "a calculated one from the Materials Project"}, "ground_state": {"method": "r²SCAN", "program": "dft", "energy_above_hull_meV_per_atom": 28, "band_gap_eV": 5.33, "magnetic_order": "none"}, "notes_on_the_results": {"notes": ["Spin–orbit coupling doesn't change the gap in r²SCAN on this structure, and so is taken not to change HSE06's."], "on_the_method": {"known_error": "In our tests on 19 crystals other than halides to which it gave over 6 eV, HSE06 missed the measured gap, mostly an edge of absorption, by 0.65 eV on average, and was usually too narrow."}}, "run_times": {"this_property": ["HSE06 single point with band energies (27 atoms, 25 k-points, bands at 1 k-point): 49 s on 16 vCPUs (Intel Xeon Platinum 8488C).", "r²SCAN+SOC single point with band energies (27 atoms, 32 k-points, with a search for the band edges): 4.0 min on 16 vCPUs (AMD EPYC).", "Together these used 77 vCPU-minutes.", "Of these, the runs added for a study of the band edges with spin–orbit coupling used 64 vCPU-minutes."]}}